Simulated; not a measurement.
{"formula": "Ni2Zn3Ge", "space_group": "Fd-3m", "property": "shifts of the vibrations at Γ with pressure", "method": {"name": "harmonic modes at Γ, from force constants by perturbation theory in r²SCAN, in cells with 2% less and more volume, with the shape and atoms relaxed", "program": "The DFT code, with our own scripts for the modes and their slopes", "known_error": "In our only test on a metal, Sb, the slope was nearly twice the measured one, while in 14 insulators without moments, half of 62 measured slopes, all under 10 cm⁻¹ per GPa, were met within 0.4."}, "notes": ["A Grüneisen parameter is −d ln ν/d ln V, and a slope is that times the frequency over the bulk modulus, both at zero pressure and 0 K.", "In our tests, two codes' Grüneisen parameters differed by up to 0.15 for lines above 170 cm⁻¹, and mostly by up to 0.4 for those from 90 to 150, and none under 90 was compared. For a line near 90 cm⁻¹ that pressure softens fast, they were −5.9 and −4.4.", "In our tests on 20 non-magnetic metals in r²SCAN, 1.5 times the k-points along each axis changed the highest line's Grüneisen parameter by 3% or less in 18, and by 10 and 14% in the other two.", "The k-points can move a metal's low modes far: in our tests a denser mesh raised one by half in one metal, and made a large imaginary one real in another."], "caution": "Some of these results are doubtful; see the notes after them.", "values": {"highest_mode_slope_cm-1_per_GPa": 4.2, "highest_mode_gruneisen_parameter": 1.93, "least_gruneisen_parameter_of_modes_from_50_cm-1": 1.0, "modes": [{"frequency_cm-1": 69, "symmetry": "T1g", "allowed_in": "neither Raman nor infrared", "gruneisen_parameter": 1.7, "slope_cm-1_per_GPa": 0.8, "kinetic_energy_and_motion": "Zn 100%"}, {"frequency_cm-1": 75, "symmetry": "Eu", "allowed_in": "neither Raman nor infrared", "gruneisen_parameter": 2.5, "slope_cm-1_per_GPa": 1.3, "kinetic_energy_and_motion": "Zn 69%, Ge 26%"}, {"frequency_cm-1": 79, "symmetry": "T1u", "allowed_in": "infrared", "gruneisen_parameter": 2.7, "slope_cm-1_per_GPa": 1.5, "kinetic_energy_and_motion": "Zn 77%"}, {"frequency_cm-1": 87, "symmetry": "T2u", "allowed_in": "neither Raman nor infrared", "gruneisen_parameter": 2.1, "slope_cm-1_per_GPa": 1.3, "kinetic_energy_and_motion": "Zn 48%, Ge 28%, Ni 24%"}, {"frequency_cm-1": 94, "symmetry": "Eg", "allowed_in": "Raman", "gruneisen_parameter": 2.4, "slope_cm-1_per_GPa": 1.6, "kinetic_energy_and_motion": "Zn 99%"}, {"frequency_cm-1": 104, "symmetry": "T2u", "allowed_in": "neither Raman nor infrared", "gruneisen_parameter": 1.3, "slope_cm-1_per_GPa": 1.0, "kinetic_energy_and_motion": "Zn 54%, Ge 27%, Ni 19%"}, {"frequency_cm-1": 105, "symmetry": "T2g", "allowed_in": "Raman", "gruneisen_parameter": 2.5, "slope_cm-1_per_GPa": 1.9, "kinetic_energy_and_motion": "Zn 98%"}, {"frequency_cm-1": 114, "symmetry": "T1u", "allowed_in": "infrared", "gruneisen_parameter": 2.9, "slope_cm-1_per_GPa": 2.3, "kinetic_energy_and_motion": "Zn 82%"}, {"frequency_cm-1": 116, "symmetry": "T2g", "allowed_in": "Raman", "gruneisen_parameter": 2.5, "slope_cm-1_per_GPa": 2.1, "kinetic_energy_and_motion": "Zn 89%"}, {"frequency_cm-1": 137, "symmetry": "Eu", "allowed_in": "neither Raman nor infrared", "gruneisen_parameter": 1.0, "slope_cm-1_per_GPa": 1.0, "kinetic_energy_and_motion": "Ge 41%, Zn 30%, Ni 30%"}, {"frequency_cm-1": 138, "symmetry": "T1g", "allowed_in": "neither Raman nor infrared", "gruneisen_parameter": 2.1, "slope_cm-1_per_GPa": 2.1, "kinetic_energy_and_motion": "Zn 52%, Ni 48%"}, {"frequency_cm-1": 141, "symmetry": "T2g", "allowed_in": "Raman", "gruneisen_parameter": 1.8, "slope_cm-1_per_GPa": 1.8, "kinetic_energy_and_motion": "Zn 56%, Ni 44%"}, {"frequency_cm-1": 144, "symmetry": "T1u", "allowed_in": "infrared", "gruneisen_parameter": 1.7, "slope_cm-1_per_GPa": 1.8, "kinetic_energy_and_motion": "Ni 50%, Zn 26%, Ge 24%"}, {"frequency_cm-1": 148, "symmetry": "A2u", "allowed_in": "neither Raman nor infrared", "gruneisen_parameter": 2.3, "slope_cm-1_per_GPa": 2.5, "kinetic_energy_and_motion": "Zn 93%"}, {"frequency_cm-1": 150, "symmetry": "A1g", "allowed_in": "Raman", "gruneisen_parameter": 2.5, "slope_cm-1_per_GPa": 2.7, "kinetic_energy_and_motion": "Zn 99%"}, {"frequency_cm-1": 164, "symmetry": "T2u", "allowed_in": "neither Raman nor infrared", "gruneisen_parameter": 2.2, "slope_cm-1_per_GPa": 2.6, "kinetic_energy_and_motion": "Zn 77%, Ge 16%"}, {"frequency_cm-1": 181, "symmetry": "Eg", "allowed_in": "Raman", "gruneisen_parameter": 2.65, "slope_cm-1_per_GPa": 3.4, "kinetic_energy_and_motion": "Ni 99%; stretches Ni–Ge"}, {"frequency_cm-1": 201, "symmetry": "A2u", "allowed_in": "neither Raman nor infrared", "gruneisen_parameter": 1.95, "slope_cm-1_per_GPa": 2.8, "kinetic_energy_and_motion": "Ni 66%, Ge 28%"}, {"frequency_cm-1": 205, "symmetry": "T1u", "allowed_in": "infrared", "gruneisen_parameter": 1.75, "slope_cm-1_per_GPa": 2.6, "kinetic_energy_and_motion": "Ge 74%, Zn 21%; stretches Ni–Ge"}, {"frequency_cm-1": 211, "symmetry": "T1g", "allowed_in": "neither Raman nor infrared", "gruneisen_parameter": 2.34, "slope_cm-1_per_GPa": 3.5, "kinetic_energy_and_motion": "Ni 52%, Zn 48%"}, {"frequency_cm-1": 221, "symmetry": "T2g", "allowed_in": "Raman", "gruneisen_parameter": 2.09, "slope_cm-1_per_GPa": 3.3, "kinetic_energy_and_motion": "Ni 99%; stretches Ni–Ge"}, {"frequency_cm-1": 237, "symmetry": "A1g", "allowed_in": "Raman", "gruneisen_parameter": 2.2, "slope_cm-1_per_GPa": 3.7, "kinetic_energy_and_motion": "Ni 99%"}, {"frequency_cm-1": 238, "symmetry": "T1u", "allowed_in": "infrared", "gruneisen_parameter": 2.3, "slope_cm-1_per_GPa": 3.9, "kinetic_energy_and_motion": "Ni 54%, Zn 44%"}, {"frequency_cm-1": 240, "symmetry": "T2g", "allowed_in": "Raman", "gruneisen_parameter": 2.27, "slope_cm-1_per_GPa": 3.9, "kinetic_energy_and_motion": "Zn 56%, Ni 44%"}, {"frequency_cm-1": 251, "symmetry": "Eu", "allowed_in": "neither Raman nor infrared", "gruneisen_parameter": 2.25, "slope_cm-1_per_GPa": 4.0, "kinetic_energy_and_motion": "Ni 65%, Ge 34%; stretches Ni–Ge"}, {"frequency_cm-1": 253, "symmetry": "T2u", "allowed_in": "neither Raman nor infrared", "gruneisen_parameter": 2.16, "slope_cm-1_per_GPa": 3.9, "kinetic_energy_and_motion": "Ni 50%, Ge 28%, Zn 22%; stretches Ni–Ge"}, {"frequency_cm-1": 300, "symmetry": "T1u", "allowed_in": "infrared", "gruneisen_parameter": 2.02, "slope_cm-1_per_GPa": 4.3, "kinetic_energy_and_motion": "Ge 63%, Ni 37%; stretches Ni–Ge"}, {"frequency_cm-1": 303, "symmetry": "A2u", "allowed_in": "neither Raman nor infrared", "gruneisen_parameter": 1.93, "slope_cm-1_per_GPa": 4.2, "kinetic_energy_and_motion": "Ge 69%, Ni 31%; stretches Ni–Ge"}], "bulk_modulus_GPa": 140}, "structure": {"origin_choice": 2, "cell": {"a": 10.756}, "sites": [["Ni", "32e", 0.2136, 0.2136, 0.2136], ["Zn", "48f", 0.441, 0.125, 0.125], ["Ge", "16c", 0, 0, 0]], "relaxed_in": "r²SCAN", "starting_structure": "a calculated one from the Materials Project"}, "ground_state": {"method": "r²SCAN", "program": "dft", "energy_above_hull_meV_per_atom": 13, "magnetic_order": "none"}, "notes_on_the_results": {"notes": ["If it's really a metal, free electrons largely hide the infrared lines.", "A separate calculation of its harmonic spectrum, by frozen waves, found no imaginary mode at its own wavevectors."]}, "run_times": {"this_property": ["r²SCAN relaxation in a fixed cell, 3 runs (24 atoms, 7×7×7 k-mesh, 3 steps): 18 to 20 s each on 16 vCPUs (AMD EPYC), summing to 57 s.", "r²SCAN DFPT Γ-point phonons with their ground state, 3 runs (24 atoms, 7×7×7 k-mesh): 66 to 95 min each on 16 vCPUs (AMD EPYC), summing to 4.2 h.", "Together these used 67 vCPU-hours."]}}